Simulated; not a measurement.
{"formula": "SrSb2F10", "space_group": "Cc", "property": "point defect", "of": {"defect": "Sb vacancy", "site_is_one_of": [["Sb", "4a", 0.137, 0.4551, 0.3158], ["Sb", "4a", 0.3323, 0.0087, 0.6672]]}, "method": {"name": "r²SCAN+rVV10 supercell at one k-point, searched from several starting structures in PBEsol, corrected for its size, and set against HSE06's band edges", "program": "VASP 6.6.1, with our DFT code for the band edges and the permittivity, and pydefect 0.10.1 for the correction"}, "notes": ["Charges from +3 to −3 were calculated, in a supercell of 78 atoms whose images lie 10.0 Å apart. There, at one mean-value k-point, away from Γ, VASP relaxed 19 defect structures with PBEsol, and then, with r²SCAN+rVV10, the best at each charge that the defect held. A relaxation stops, often at its first step in the second functional, once it is predicted to gain under 4 meV more in the first or 8 meV in the second, and that gain is counted. One that runs out of steps may have up to 50 meV left. The size correction (after Kumagai and Oba) uses a static permittivity of 5.6 to 9.3 by axis.", "Only the nearest neighbours are listed, so longer bonds may be left out.", "The remaining notes are on the crystal's structure and ground state.", "The gap of a halide in r²SCAN+rVV10 is typically 25 to 35% too narrow, by our tests."], "caution": "Some of these results are doubtful; see the notes after them.", "structure": {"cell": {"a": 17.475, "b": 4.732, "c": 10.019, "beta": 113.79}, "sites": [["Sr", "4a", 0, 0.0448, 0], ["Sb", "4a", 0.137, 0.4551, 0.3158], ["Sb", "4a", 0.3323, 0.0087, 0.6672], ["F", "4a", 0.0417, 0.4491, 0.6251], ["F", "4a", 0.0474, 0.266, 0.3544], ["F", "4a", 0.106, 0.2574, 0.936], ["F", "4a", 0.1248, 0.0549, 0.2156], ["F", "4a", 0.2379, 0.2492, 0.5978], ["F", "4a", 0.2871, 0.224, 0.2686], ["F", "4a", 0.2884, 0.2125, -0.0019], ["F", "4a", 0.3832, 0.2321, 0.8391], ["F", "4a", 0.3878, 0.2401, 0.5776], ["F", "4a", 0.429, 0.2309, 0.242]], "relaxed_in": "r²SCAN+rVV10", "starting_structure": "a guess, made by putting other elements into another crystal's structure, and relaxing or resizing it with learned potentials"}, "values": {"stable_charges": null, "transition_levels": null, "formation_energy_with_fermi_level_at_valence_band_top_eV": null, "formation_energy_with_fermi_level_in_mid_gap_eV": null}, "ground_state": {"method": "r²SCAN+rVV10", "program": "our DFT code", "energy_above_hull_meV_per_atom": 9, "magnetic_order": "none"}, "notes_on_the_results": {"notes": ["The perfect crystal gains by a distortion that a defect or a carrier set off in another calculation, so it is probably unstable at 0 K, and these numbers are for the undistorted form.", "The band edges are HSE06's, by our DFT code, 4.9 eV apart. Aligned by the mean electrostatic potential, HSE06's valence-band top lies 0.56 eV below r²SCAN+rVV10's, and its conduction-band bottom 0.50 eV above r²SCAN+rVV10's, whose gap is 3.82 eV with the supercell's settings. These values leave out spin–orbit coupling, which hardly changes the ground state's gap. Unless it is said below, a deep level stays put while those edges move, so its depth changes by that edge's shift.", "The defect's levels aren't settled, since at a charge of +3, +1, 0, −1, −2 and −3 the whole cell rearranged. Started from the same rearrangement, the perfect supercell gains nothing that matters in PBEsol, so the rearrangement is the defect's own, and reaches too far for this cell.", "The study goes on without counting those runs of the defect, so none of the numbers below is settled. That leaves no calculated state at a charge of +3, +1 and 0, though one there may be stable. It may lie far lower, so any formation energy below may be far too high, and any charge beyond those that were calculated is a guess. As the Fermi level rises through the gap, the defect's charge goes from 0 to −1, then −2, then −3. (0/−1) isn't settled: at a charge of 0, a state that holds its hole may be missing. (−1/−2) lies 1.18 eV above the valence-band top and 3.69 eV below the conduction-band bottom. (−2/−3) lies 1.91 eV above the valence-band top and 2.97 eV below the conduction-band bottom. It isn't known whether the defect can turn positive.", "At a charge of −1, one F atom nearby moves 1.3 Å away from the site, and then has 1 Sb at 2.05 Å, 1 F at 2.42 Å and 1 Sr at 2.43 Å, while 5 other F atoms move 0.7 to 1.1 Å, and 4 atoms have between them formed 1 F–F bond of 1.43 Å and 1 F–Sb bond of 2.05 Å. At a charge of −2, with one unpaired electron and 99% of the atoms' spin on two F, its 4 nearest F (at first 1.97 to 2.11 Å away) move by up to 0.8 Å outwards and 0.4 Å inwards, and 4 atoms have between them formed 2 F–Sb bonds of 2.04 to 2.33 Å. At a charge of −3, one F atom nearby moves 1.8 Å away from the site, and then has 2 Sr at 2.27 Å and 5 F at 2.47 to 2.75 Å, while 3 other F atoms move 1.0 to 1.3 Å, and 4 atoms have between them formed 2 F–Sb bonds of 2.00 to 2.26 Å.", "Formation energy, not settled: 4.74 eV with the Fermi level in mid-gap (8.71 eV or less at the valence-band top and −2.57 eV at the conduction-band bottom), under the conditions of growth that favour the defect most, with a chemical potential, counted from the element at 0 K, of −2.18 eV for Sb, in equilibrium with solid SrSbF₅ from the Materials Project, solid SbF₃ from the Materials Project and solid SrSb₂F₁₂ (structure by analogy). Where the energy is below zero, the defect would form until it had moved the Fermi level. These energies put the crystal 9 meV per atom above its competing phases of other formulas, which is within the functional's error, so it is taken as level with them, which narrows the chemical potentials' range or fixes them.", "At a charge of −2 the defect can capture an electron from the conduction-band bottom, which frees 2.97 eV. Its luminescence isn't settled, since its levels aren't, so these numbers are only for information. The atoms then move, by 14.6 amu^½ Å in mass-weighted distance, and give 3.17 eV to phonons, which is more than that, so it gives off no light. Of that relaxation, 0.56 eV is the correction for the cell's size, mostly for the ions' polarisation beyond it. The motion and its forces are only those within the cell. By the forces that set off that motion, the phonons' mean energy is 41 meV, and so the Huang–Rhys factor is 77. The two states' parabolas cross 0.00 eV up, which is the classical barrier to capture without light. Any error in HSE06's gap passes into these energies.", "At a charge of +3, +1, 0, −1, −2 and −3 at least one starting structure didn't settle, or rearranged the whole cell, and is left out. It didn't settle on every site, so a lower one may have been missed. Not every starting structure settled in the search for a distortion that traps a hole at a charge of −1, so a lower state at a charge of 0 may have been missed.", "These further numbers aren't settled. States at a charge of +3, +1, 0, −1, −2 and −3 aren't counted, since the whole cell rearranged. If they are counted, then by r²SCAN+rVV10's own states, at +3, +1, 0, −1, −2 and −3, (0/−1) lies 1.71 eV inside the valence band, (+3/−1) lies 1.34 eV above the valence-band top, (−1/−3) lies 1.90 eV below the conduction-band bottom, the uncounted state at a charge of +1 misses being stable by 2.55 eV, the uncounted state at a charge of 0 misses being stable by 3.05 eV and the uncounted state at a charge of −2 misses being stable by 0.52 eV. The formation energy in mid-gap is then 2.79 eV, under the conditions of growth that favour the defect most. At a charge of 0 the search for a trapped hole found one that is bound by 2.58 eV, but its level reached the gap's other edge, where this method can't follow it. The distortion that traps the hole costs 1.23 eV, so that its light would peak at 1.07 eV."], "on_the_method": {"known_error": "This sort of defect wasn't checked systematically, but donors' levels deeper than 0.1 eV were 0.4 eV from measured ones on average, and anion vacancies' 0.6 eV; formation energies were 0.5 eV off for Schottky and Frenkel pairs, nearly all in halides, and a like calculation of neutral oxygen vacancies was 0.8 eV off."}}, "run_times": {"this_property": ["Our DFT code, r²SCAN single point (26 atoms, 36 k-points): 33 s on 4 vCPUs (AMD EPYC).", "Our DFT code, r²SCAN single point (26 atoms, 108 k-points): 19 s on 16 vCPUs (AMD EPYC).", "Our DFT code, r²SCAN single point with band energies, 2 runs (26 atoms, 36 k-points): 14 s (bands at 12 k-points) and 29 s (bands at 64 k-points) on 16 vCPUs (AMD EPYC).", "Our DFT code, HSE06 single point with band energies (26 atoms, 16 k-points, bands at 1 k-point): 85 s on 16 vCPUs (AMD EPYC).", "Our DFT code, r²SCAN single point with band energies (26 atoms, 60 k-points, bands at 4 k-points): 13 s on 16 vCPUs (AMD EPYC).", "Our DFT code, r²SCAN DFPT Γ-point phonons, permittivity and Born charges with their ground state (26 atoms, 36 k-points, further k-points of its own for the field's response): 1.9 min on 16 vCPUs (AMD EPYC).", "pydefect, finite-size charge corrections, 41 runs: 2 to 4 s each on 4 vCPUs, summing to 93 s.", "Its runs, timed or not, include those on the perfect crystal, and any on an element, but not those behind its hull of competing phases."]}}